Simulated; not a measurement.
{"formula": "Y2CoP", "space_group": "P2_1/m", "property": "magnetic ordering temperature, exchange couplings and magnons", "method": {"name": "r²SCAN linear response, with a classical Monte Carlo", "program": "The DFT code and UppASD 6.0.2"}, "notes": ["The spins are turned slightly, with all the electrons free to relax, and the energy is mapped on E = −Σ J e·e over pairs of unit vectors, so a positive J favours parallel spins.", "The model leaves out anisotropy, which can hold a collinear order against a small gain.", "The Curie–Weiss temperature is much rougher than an ordering temperature, and can have the wrong sign where couplings compete.", "A coupling's neighbours are the number of such pairs that an atom of its first site has, on average.", "An element's sites are numbered as they come in the structure.", "The remaining notes are on the crystal's structure and ground state.", "r²SCAN puts the magnetic metals Cr, Fe and Co too low in energy beside many of their compounds, so one that has been made can seem unstable, most of all where that element is among its competing phases.", "r²SCAN can give a metal moments that are too large, or that the real one lacks, and can choose the wrong order."], "caution": "Some of these results are doubtful; see the notes after them.", "values": {"neel_temperature_K": 271, "mean_field_temperature_K": 494, "curie_weiss_temperature_K": 330, "model_keeps_the_order": false, "magnon_bandwidth_meV": null, "mean_spins_by_hirshfeld_partitioning_μB": {"Co": 1.28}, "chief_couplings": [{"pair": "Co–Co", "distance_Å": 3.84, "neighbours": 2, "spins": "parallel", "J_meV": 51.4}, {"pair": "Co–Co", "distance_Å": 4.67, "neighbours": 2, "spins": "opposed", "J_meV": -1.0}, {"pair": "Co–Co", "distance_Å": 4.8, "neighbours": 2, "spins": "parallel", "J_meV": -2.8}, {"pair": "Co–Co", "distance_Å": 4.8, "neighbours": 2, "spins": "parallel", "J_meV": 1.6}, {"pair": "Co–Co", "distance_Å": 6.8, "neighbours": 4, "spins": "parallel", "J_meV": 2.2}, {"pair": "Co–Co", "distance_Å": 7.16, "neighbours": 2, "spins": "opposed", "J_meV": -1.6}, {"pair": "Co–Co", "distance_Å": 7.16, "neighbours": 2, "spins": "opposed", "J_meV": -0.2}, {"pair": "Co–Co", "distance_Å": 8.2, "neighbours": 2, "spins": "opposed", "J_meV": -2.6}]}, "structure": {"cell": {"a": 5.616, "b": 3.839, "c": 8.201, "beta": 111.3}, "sites": [["Y", "2e", 0.2234, 0.25, 0.4229], ["Y", "2e", 0.2228, 0.25, 0.934], ["Co", "2e", 0.6317, 0.25, 0.7782], ["P", "2e", 0.6494, 0.25, 0.2917]], "relaxed_in": "r²SCAN", "starting_structure": "a calculated one from the Alexandria database"}, "ground_state": {"method": "r²SCAN", "program": "dft", "energy_above_hull_meV_per_atom": 140, "magnetic_order": "antiferromagnetic"}, "notes_on_the_results": {"notes": ["In this calculation it is a metal. The moments on Y1 (0.17 μB) and Y2 (0.43 μB) count as induced, and not as spins. Induced moments are by Hirshfeld's partitioning. The spins of Co are given the atoms' own moments, by Hirshfeld's partitioning, since the DFT code's figure for the moment that turns with each is much smaller, or of the other sign. The magnons depend on that choice, and are rough.", "All of one atom's couplings add up to: Co +127 meV. In such a sum each counts as positive where it favours this order. The model fades them out between 12 and 24 Å, and each sum is of the faded ones, though the chief couplings are given whole. In the model, parallel spins lie 21 meV per spin above this order, with the structure held.", "Cooled in UppASD, the model ends in a spiral or canted state, 0.52 meV per spin below this order. That gain is 0.8% of the cooled state's energy. In that state the Co–Co pairs at 4.80 Å that are parallel in this order have a mean cosine of +0.36, and the Co–Co pairs at 6.80 Å that are parallel in this order have a mean cosine of +0.71.", "In a classical Monte Carlo (UppASD) the cooled state orders at 271 K, against 494 K in mean field. That state isn't the collinear order that was calculated, but is nearly level with it and has no net moment either, so its temperatures are taken for the crystal's.", "The response is on a k-mesh of 280 points, with a smearing of 0.1 eV.", "A metal's distant couplings converge slowly. In our test on 142 metals of up to 16 atoms, by the force theorem, a k-mesh 1.5 times as fine, with the couplings faded out by 36 Å, changed the mean-field temperature by a median 1%. It changed those stiffnesses and magnon speeds that we would give as values by a median 3%, and one in ten by over 14%, and it reversed the order's stability against small turns in 9 of the metals."]}, "run_times": {"this_property": ["r²SCAN single point (16 atoms, 48 k-points, spin-polarised, light settings): 35 s on 4 vCPUs (Intel Xeon).", "r²SCAN single point with exchange couplings (16 atoms, 280 k-points, spin-polarised): 12 min on 16 vCPUs (Intel Xeon).", "UppASD, classical Heisenberg Monte Carlo temperature scan with the model's ground state (4 spins and 1,392 couplings per cell, supercells of some thousands of spins): 9.7 min on 2 vCPUs (AMD EPYC).", "Together these used 3.5 vCPU-hours."]}}